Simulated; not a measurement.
{"formula": "K2IBr", "space_group": "R-3m", "property": "Bader charges", "method": {"name": "r²SCAN+rVV10, with Bader's analysis of the density", "program": "our DFT code", "known_error": "In our tests on over 100 crystals, our DFT code's and VASP's mean charges of an element differed by 0.01 e in the median, and by about 0.3 e at most, in perchlorates, where our DFT code's match a calculation with all the electrons."}, "notes": ["A Bader charge is not an oxidation state: in a salt it's usually smaller, and in an alloy it also counts how the atoms share the space.", "Our own script averages the atoms' charges, and gives any maximum of the density on a bond between two like atoms of a non-metal or metalloid to those atoms.", "The values leave out spin–orbit coupling.", "The remaining notes are on the crystal's structure and ground state.", "The gap of a halide in r²SCAN+rVV10 is typically 25 to 35% too narrow, by our tests.", "With spin–orbit coupling a gap in r²SCAN+rVV10 is usually too narrow, so it needn't be nearer the real one than the gap without."], "values": {"mean_charges_e": {"K": 0.83, "I": -0.82, "Br": -0.85}, "mean_basin_volumes_Å3": {"K": 22.5, "I": 60.5, "Br": 49.6}}, "structure": {"cell": {"a": 4.785, "c": 23.492}, "sites": [["K", "6c", 0, 0, 0.2439], ["I", "3a", 0, 0, 0], ["Br", "3b", 0, 0, 0.5]], "relaxed_in": "r²SCAN+rVV10", "starting_structure": "a calculated one from the Alexandria database"}, "ground_state": {"method": "r²SCAN+rVV10", "program": "our DFT code", "energy_above_hull_meV_per_atom": 6, "magnetic_order": "none"}, "run_times": {"this_property": ["Our DFT code, r²SCAN+rVV10 single point with Bader charges (4 atoms, 256 k-points): 12 s on 4 vCPUs (Intel Xeon)."]}}